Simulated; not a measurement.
{"formula": "TmAu3", "space_group": "Pmmn", "property": "optical response and colour of a metal", "method": {"name": "r²SCAN", "program": "our DFT code", "known_error": "In our tests on 21 metals, its reflectance near 633 nm missed the measured one by 4 percentage points in the median, but by 19 to 28 in copper, TiN and AuAl₂, and in an earlier test by 38 in VN."}, "notes": ["The spectrum is that of independent particles, without local fields or spin–orbit coupling. The free electrons' damping isn't calculated, but taken as 0.1 eV. The transitions between bands are smeared by 0.1 eV, and their lifetimes, which would smooth peaks and dips, are left out.", "A reflectance is a flat surface's at normal incidence, and the colour is that of its mirror reflection in daylight. They and ε are means over polarisations. The film is free-standing and has that mean ε, and the sunlight is AM1.5G. The sphere is far smaller than the wavelength, and a value for a range is a mean over photon energy.", "r²SCAN puts the filled d bands of Au too high, so any transitions from them begin too low, in a true metal by some tenths of an eV. The 4f electrons of Tm are held in the core, so every transition from or to them is missing.", "The lowest plasmon is taken as the first energy at which ε₁ rises through zero with an ε₂ under 2, or under 5 if that zero is sharp. The strongest peak of energy loss can lie far higher. Over 8 eV ε₁ often grazes zero, so the plasmon can be many eV wide, and another zero could have counted. Its energy hasn't been tested against measurement.", "The remaining notes are on the crystal's structure and ground state.", "Tm is calculated as trivalent, with its 4f electrons held in the core, so their moment and levels are left out. Its PAW file is pslibrary's, regenerated with an added f projector that was set by agreement with VASP.", "The ground state's values with spin–orbit coupling are our DFT code's without it, plus the changes that VASP finds in r²SCAN, since our DFT code can't add it with our PAW files that hold 4f electrons in the core."], "caution": "The crystal's structure or ground state is in some doubt; see the notes after the results.", "values": {"unscreened_plasma_energy_of_free_electrons_eV": 5.19, "least_unscreened_plasma_energy_over_polarisations_eV": 4.63, "polarisation_of_plasmon_and_onset": "along b", "lowest_plasmon_eV": 12.59, "interband_onset_eV": null, "reflectance_percent": {"450 nm": 48, "550 nm": 61, "633 nm": 65, "650 nm": 65}, "permittivity_at_633_nm": {"ε1": -9.5, "ε2": 17}, "interband_ε2": {"0.5 eV": 66, "0.75 eV": 68, "1 eV": 34, "1.25 eV": 24, "1.5 eV": 18, "2 eV": 15, "3 eV": 7.4, "5 eV": 7.0}, "plasmonic_quality_−ε1/ε2_at_633_nm": 0.57, "colour_CIELAB": {"L*": 82, "a*": 0, "b*": 12, "C*": 12}, "sunlight_absorbed_by_an_opaque_piece_percent": 35, "daylight_through_a_10_nm_film_percent": 33, "width_of_hyperbolic_range_eV": 0.0, "absorption_of_a_small_sphere_in_water_um2_per_um3": {"400 to 700 nm": 25, "700 to 1350 nm": 4.9}, "mean_interband_ε2_from_800_to_2500_nm": 41}, "structure": {"origin_choice": 2, "cell": {"a": 4.966, "b": 6.07, "c": 5.083}, "sites": [["Tm", "2a", 0.25, 0.25, 0.1557], ["Au", "2b", 0.25, 0.75, 0.1633], ["Au", "4e", 0.25, 0.5054, 0.6614]], "relaxed_in": "r²SCAN", "starting_structure": "a calculated one from the Materials Project"}, "ground_state": {"method": "r²SCAN", "program": "our DFT code", "energy_above_hull_meV_per_atom": 0, "magnetic_order_without_4f_moments": "none"}, "notes_on_the_results": {"notes": ["The free electrons' plasma energy is 5.19 eV (5.3 along a, 5.6 along b and 4.6 along c). The plasmon is given for light polarised along b, where the crystal conducts best. That polarisation's ε₁ first rises through zero at 3.71 eV, but with an ε₂ of 5.4 that is too damped to count as a plasmon. The lowest zero that is sharp, or has little loss, is the plasmon at 12.59 eV.", "For light polarised along b, the ε₂ of the transitions between bands is already over 1 at 0.3 eV, the lowest energy that is looked at, so no onset is given. A clear window, in which it stays under 1 just above the plasmon, is looked for only where the plasmon lies under 5 eV.", "At 633 nm, by axis, ε is −7.0 + 19i along a, −14 + 12i along b and −7.2 + 19i along c. Depending on the polarisation, it reflects 61% along a, 74% along b and 61% along c, a contrast of 12 points by the unrounded values.", "The absorption of a small sphere of it in water has no strong, clear peak between 0.5 and 5 eV, but rises to 55 μm² per μm³ by 5 eV. The sphere's plasmon needs ε₁ near −3.5 and a small ε₂.", "From 4.16 eV to 6.61 eV, ε₁ is negative for one polarisation and positive for another, and that is the widest of several such stretches. But to count as hyperbolic it has to be larger in size than ε₂ in both, and no such range is 0.05 eV wide. Within that stretch it comes nearest at 5.56 eV, where ε is 0.17 + 6.9i along a, 1.1 + 6.6i along b and −1.0 + 6.5i along c.", "The remaining notes are on the crystal's structure and ground state.", "Learned potentials relaxed some other structures of this formula and put them higher, and DFT didn't calculate them, so one may still be lower."]}, "run_times": {"this_property": ["Our DFT code, r²SCAN single point with independent-particle optics (8 atoms, 360 k-points, 55 empty bands): 47 min on 4 vCPUs (AMD EPYC)."]}}